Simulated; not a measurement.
{"formula": "Sc2Fe2C3", "space_group": "C2/m", "property": "Bader charges", "method": {"name": "r²SCAN, with Bader's analysis of the density", "program": "our DFT code", "known_error": "In our tests on over 100 crystals, our DFT code's and VASP's mean charges of an element differed by 0.01 e in the median, and by about 0.3 e at most, in perchlorates, where our DFT code's match a calculation with all the electrons."}, "notes": ["Sites are numbered by element in the order of the structure's list, and are given only where an element's atoms differ by 0.05 e or more.", "A Bader charge is not an oxidation state: in a salt it's usually smaller, and in an alloy it also counts how the atoms share the space.", "Our own script averages the atoms' charges, and gives any maximum of the density on a bond between two like atoms of a non-metal or metalloid to those atoms.", "Electrons between the atoms, as in an electride, count as an atom's unless the density has a maximum there.", "The remaining notes are on the crystal's structure and ground state.", "r²SCAN puts the magnetic metals Cr, Fe and Co too low in energy beside many of their compounds, so one that has been made can seem unstable, most of all where that element is among its competing phases.", "r²SCAN can give a metal moments that are too large, or that the real one lacks, and can choose the wrong order."], "caution": "The crystal's structure or ground state is in some doubt; see the notes after the results.", "structure": {"cell": {"a": 10.084, "b": 3.248, "c": 5.182, "beta": 107.7}, "sites": [["Sc", "4i", 0.3856, 0, 0.6919], ["Fe", "4i", 0.1516, 0, 0.8759], ["C", "2a", 0, 0, 0], ["C", "4i", 0.2837, 0, 0.2418]], "relaxed_in": "r²SCAN", "starting_structure": "a calculated one from the Alexandria database"}, "values": {"mean_charges_e": {"Sc": 1.69, "Fe": 0.64, "C": -1.55}, "charges_of_unlike_sites_e": {"C1": -1.63, "C2": -1.51}, "mean_basin_volumes_Å3": {"Sc": 10.2, "Fe": 10.9, "C": 12.9}}, "ground_state": {"method": "r²SCAN", "program": "our DFT code", "energy_above_hull_meV_per_atom": 106, "magnetic_order": "antiferromagnetic"}, "notes_on_the_results": {"notes": ["The remaining notes are on the crystal's structure and ground state.", "In its magnetic order, a distortion shifts atoms by up to 0.02 Å, which is averaged out in the structure that is given."]}, "run_times": {"this_property": ["Our DFT code, r²SCAN single point with Bader charges (28 atoms, 384 k-points, spin-polarised): 2.6 min on 16 vCPUs (Intel Xeon)."]}}